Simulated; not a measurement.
{"formula": "Mg8Rh2Ir", "space_group": "C2/m", "property": "plasma frequency and Fermi velocity", "method": {"name": "r²SCAN", "program": "The DFT code and BoltzTraP2 26.3.1", "known_error": "In our tests on 28 metals, its plasma frequencies missed the measured ones by 13% in the median and were mostly too high, most of all in the magnets Fe and FeSn, at 1.7 and 2.6 times the measured."}, "notes": ["BoltzTraP2 interpolated the bands from 2496 irreducible k-points. The sums over the Fermi surface are at 300 K, without spin–orbit coupling. The plasma frequency is Drude's, unscreened. All electrons are taken to have one mean free path λ, which isn't calculated. Correlations that make electrons heavier are left out."], "structure": {"cell": {"a": 13.839, "b": 4.454, "c": 6.948, "beta": 118.31}, "sites": [["Mg", "4i", 0.1202, 0, 0.4427], ["Mg", "4i", 0.172, 0, 0.9097], ["Mg", "4i", 0.3532, 0, 0.8007], ["Mg", "4i", 0.4667, 0, 0.2746], ["Rh", "4i", 0.2886, 0, 0.3439], ["Ir", "2a", 0, 0, 0]], "relaxed_in": "r²SCAN", "starting_structure": "a calculated one from the Alexandria database"}, "values": {"plasma_frequency_eV": 4.52, "rms_fermi_velocity_1e5_m_per_s": 6.66, "resistivity_times_mean_free_path_1e-16_ohm_m2": 16.7, "lowest_plasma_frequency_eV": 4.06, "highest_plasma_frequency_eV": 5.12, "resistivity_times_mean_free_path_along_best_axis_1e-16_ohm_m2": 12.9, "resistivity_times_mean_free_path_along_worst_axis_1e-16_ohm_m2": 20.7}, "ground_state": {"method": "r²SCAN", "program": "dft", "energy_above_hull_meV_per_atom": 30, "magnetic_order": "none"}, "notes_on_the_results": {"notes": ["The plasma frequency is 5.12 eV along b, 4.31 at 7° from the normal to the ab plane and 4.06 at 7° from a, with a root mean square of 4.52. On their own k-mesh, these sums have 0.30 states per eV and atom at the Fermi level.", "The resistivity times λ is 12.9 × 10⁻¹⁶ Ω m² along b, 18.7 at 23° from the normal to the ab plane and 20.7 at 4° from [10−1], with a harmonic mean of 16.7."]}, "run_times": {"this_property": ["r²SCAN single point with band energies, 8 runs (11 atoms, 240 k-points): from 10 s (bands at 112 k-points) to 1.9 min (bands at 1,248 k-points) on 16 vCPUs (AMD EPYC), summing to 3.8 min.", "BoltzTraP2, band interpolation and Boltzmann transport, 4 runs (11 atoms, 5 bands): from 7 s (112 irreducible k-points) to 35 s (2,496 irreducible k-points) on 4 vCPUs (AMD EPYC), summing to 58 s.", "Together these used 65 vCPU-minutes."]}}